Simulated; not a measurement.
{"step": "CoCl* + H* → Co* + HCl*", "face": "CoSi₂(110)", "about": "Part of a network of reactions for the thermal atomic layer deposition of CoSi2 on itself. The slab was cut from the crystal at rev-vdW-DF2's lattice (a = 5.349 Å), and is 7.6 Å thick, with its lowest 60% of atoms held and Co and Si outermost. In rev-vdW-DF2 its surface energy is 16% above that of the lowest face that was tried, (111), at chemical potentials midway between those of the film's equilibria with its two neighbouring solids. In rev-vdW-DF2's tests of this slab with Cl, CO and an adatom, a finer k-mesh than the energies' moved an energy of adsorption by up to 0.03 eV (1.8%), a wider cell (where the site was the same) by 0.02 eV (1.3%), and more held layers by 0.03 eV (1.8%), where the percentages are of those energies' mean size.", "method": "Plane-wave PAW DFT in our DFT code. rev-vdW-DF2 made the structures and vibrations, from starts that learned potentials proposed, and r²SCAN+rVV10, optB88-vdW and RPBE are single points on those structures. optB88-vdW is close kin to rev-vdW-DF2, so their agreement shows little, and RPBE has no dispersion, so it binds large fragments too weakly. A star marks what is adsorbed. Each fragment is alone in its cell on a clean face, where a film that grows is crowded and rough. Energies are electronic, with no zero-point energy unless they say so. The slab is Co30Si60, with its lowest 54 atoms held, in a cell of 1.21 nm² by 25 Å, with a dipole correction. Its k-mesh is 2×2 shifted for structures and 3×3 shifted for energies, which are extrapolated from a Gaussian smearing of 0.2 eV. Each energy had a search for lower electronic states. rev-vdW-DF2's also tested for a magnet, and the other methods have spin only where it found one. Wavenumbers are with the slab held still, so by the reduced mass the stretch of a bond to one of its atoms is too low, by up to about half where that atom is much the lighter. Reactants and products are each at their lowest found, and apart, from runs that aren't among those timed here. Atoms count as bonded within 1.22 times the sum of their covalent radii plus 0.1 Å, and hollows of different stacking aren't told apart.", "search": "The learned potential PET-MAD began 18 scans and 40 guesses with the bonds half made, and refined the lowest, which it also tried at 24 other places. Another learned potential climbed from 32 copies of the lowest tops. DFT tried 1 of the lowest paths, and a lower one may exist. Moves between sites and conformers are taken to be faster than the step. One calculator jumped between all these structures, which is the likely cause of any warning on its trajectory's energy.", "known_errors": ["Against 15 barriers of small molecules on Ru, Rh, Ir and NiAl, derived from measurements (three are those of functionals that match molecular beams, one of them RPBE), the mean absolute error was 0.41 eV (46% of the mean size) in rev-vdW-DF2, 0.50 (55%) in r²SCAN+rVV10, 0.35 (39%) in optB88-vdW and 0.16 (18%) in RPBE. On average rev-vdW-DF2 put the 7 from the gas 0.56 eV (77%) too low, the 5 splittings on the surface 0.29 eV (31%) too low and the 3 recombinations 0.28 eV (22%) too high. In rev-vdW-DF2, 29 differences between them of over 0.2 eV (0.87 on average) were 58% off, and 86% had the right sign. So rev-vdW-DF2 missed our pass mark (0.2 eV and 25%, with differences under 50% off and 85% right in sign). RPBE met it. Trends between faces are barely tested. No measured case had a halogen, a precursor or a large ligand, or was on Mo or a silicide.", "In all 26 whole reactions that were checked against tabulated enthalpies (of metal halides, carbonyls and RuO₄), all four methods put the way from the gaseous precursor to the film too far uphill, by a mean 1.6 to 1.9 eV a molecule (47% to 57% of the mean size). Their spread doesn't show this error, and how it's shared among the steps is unknown.", "A random 162 steps were searched again on PET-MAD alone, about three times as hard and from another seed. In rev-vdW-DF2 its top was over 0.1 eV lower (about 14% of a typical barrier) in 24, and that much higher in 11. Only 10 of the lower ones were converged saddles that lead to the products, and those were at most 0.5 eV lower.", "As a test of the program alone, VASP made r²SCAN+rVV10 single points on the same structures for 1099 steps of smaller fragments without spin. Its barriers differed from our DFT code's by a mean 0.004 eV (0.6% of their mean size), and by at most 0.03."], "outcome": "The top is a saddle that was converged on DFT's forces, with a negative curvature along its mode. DFT relaxations from its two sides gave the structures before and after it. Those could stop at 0.05 eV/Å, so either may be a shelf and no true minimum.", "top_above_the_reactants_eV": {"rev-vdW-DF2": 0.74, "r²SCAN+rVV10": 0.93, "optB88-vdW": 0.71, "RPBE": 0.59, "range": "0.34 eV, 46% of their mean size (0.22 eV without RPBE)"}, "reaction_energy_eV": {"rev-vdW-DF2": 0.58, "r²SCAN+rVV10": 0.77, "optB88-vdW": 0.51, "RPBE": 0.37, "range": "0.40 eV, 72% of their mean size (0.26 eV without RPBE)", "signs": "agree"}, "rates": {"about": "By transition-state theory, at kT/h over the highest in free energy of the top and the two sides, with no tunnelling, diffusion or count of equivalent paths. Where two fragments meet, a constant is per site, and is to be multiplied by both coverages. The adsorbate's atoms vibrate harmonically on a rigid slab, with imaginary modes and those under 50 cm⁻¹ raised to that, which understates the entropy of what is loosely bound.", "°C": [200, 300, 400], "forward": {"rev-vdW-DF2_zero_point_change_to_the_top_eV": -0.08, "rev-vdW-DF2_prefactor_over_the_top_at_300_°C_per_s": "6.7e+12", "log10_rate_constant_per_s": {"rev-vdW-DF2": [5.7, 7.0, 7.9], "r²SCAN+rVV10": [3.7, 5.3, 6.5], "optB88-vdW": [6.0, 7.3, 8.1], "RPBE": [7.3, 8.3, 9.0], "range": [3.6, 3.0, 2.5], "range_without_RPBE": [2.3, 2.0, 1.6]}}, "backward": {"rev-vdW-DF2_zero_point_change_to_the_top_eV": -0.09, "rev-vdW-DF2_prefactor_over_the_top_at_300_°C_per_s": "7.7e+11", "log10_rate_constant_per_s": {"rev-vdW-DF2": [11.2, 11.3, 11.4], "r²SCAN+rVV10": [11.2, 11.3, 11.4], "optB88-vdW": [10.8, 11.0, 11.1], "RPBE": [10.5, 10.7, 10.9], "range": [0.7, 0.6, 0.5], "range_without_RPBE": [0.4, 0.3, 0.3]}}}, "in_rev-vdW-DF2": {"apart": {"CoCl*": "Co to 4 Co and 6 Si; Cl to 1 Co and 1 Si", "H*": "H to 1 Co and 1 Si", "Co*": "Co to 4 Co and 6 Si", "HCl*": "Cl to 1 Co"}, "along_the_path": {"before": {"eV_against_the_top_on_the_structures_mesh": -0.65, "parting_Co1–Cl2_Å": 2.36, "forming_Cl2–H3_Å": 3.37, "bonded": "Co to 4 Co and 6 Si; Cl to 1 Co and 1 Si; H to 1 Co and 1 Si"}, "top": {"eV_against_the_top_on_the_structures_mesh": 0.0, "parting_Co1–Cl2_Å": 3.96, "forming_Cl2–H3_Å": 1.55, "bonded": "Co to 4 Co and 6 Si; Cl to 1 Co; H to 1 Co"}, "after": {"eV_against_the_top_on_the_structures_mesh": -0.08, "parting_Co1–Cl2_Å": 4.85, "forming_Cl2–H3_Å": 1.31, "bonded": "Co to 4 Co and 6 Si"}}, "at_the_top": {"bonds_to_the_slab_Å": {"Co1–Si(s)": [2.31, 2.33, 2.36, 2.36, 2.37, 2.37], "Co1–Co(s)": [2.59, 2.6, 2.62, 2.7], "Cl2–Co(s)": [2.45], "H3–Co(s)": [1.73]}, "own_bonds_Å": {"Cl2–H3": 1.55}, "bader_charge_e": -0.56, "bader_charges_e": {"Co1": -0.25, "Cl2": -0.39, "H3": 0.09}, "work_function_eV": {"clean": 5.09, "with_it": 5.34}, "d_band_centre_of_the_bonded_atoms_when_clean_eV": -1.32, "largest_move_of_a_slab_atom_Å": 0.17, "wavenumbers_cm-1": "391i 62 93 209 216 220 287 421 1121", "structure_Å": "Co1 0.00 0.00 -0.08; Cl2 -2.74 -1.02 2.60; H3 -3.69 -0.69 1.43; Co(s) -0.64 1.75 -1.89; Co(s) 0.60 -1.77 -1.89; Si(s) 1.30 0.45 -1.95; Si(s) -1.36 -0.48 -1.89; Co(s) -2.53 -0.90 0.16; Co(s) 2.48 0.85 -0.02; Si(s) -1.92 1.38 0.04; Si(s) -0.62 -2.29 0.05; Si(s) 0.65 2.27 0.06; Si(s) 1.91 -1.39 0.07"}}, "run_times": ["a search for a fragment's poses with the learned potential PET-MAD (92 atoms): 138 s on 16 vCPUs (AMD EPYC).", "a search for a step's saddles with the learned potential PET-MAD (93 atoms): 884 s on 16 vCPUs (AMD EPYC).", "rev-vdW-DF2 search for a saddle and its ends in our DFT code, with the learned potential PET-MAD choosing the steps (93 atoms): 1,555 s on 16 vCPUs (Intel Xeon).", "rev-vdW-DF2 relaxation of a slab in our DFT code (90 atoms): 25 s on 16 vCPUs (AMD EPYC).", "rev-vdW-DF2 single point on a slab in our DFT code, with a search for lower electronic states, 3 runs (90 to 93 atoms): 59 to 534 s each on 16 vCPUs (AMD EPYC, Intel Xeon).", "r²SCAN+rVV10 single point on a slab in our DFT code, with a search for lower electronic states, 2 runs (90 to 93 atoms): 132 to 141 s each on 16 vCPUs (AMD EPYC).", "optB88-vdW single point on a slab in our DFT code, with a search for lower electronic states, 2 runs (90 to 93 atoms): 104 to 154 s each on 16 vCPUs (Intel Xeon).", "RPBE single point on a slab in our DFT code, with a search for lower electronic states, 2 runs (90 to 93 atoms): 38 to 87 s each on 16 vCPUs (AMD EPYC).", "searches for saddles and their ends with a learned potential, and not DFT (93 atoms): 45 s on one shared H100.", "rev-vdW-DF2 force constants of an adsorbate by finite differences in our DFT code (93 atoms): 739 s on 16 vCPUs (Intel Xeon)."]}